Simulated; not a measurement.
{"formula": "MgGaSi", "space_group": "Pnma", "property": "relaxed structure and formation energy", "method": {"name": "r²SCAN", "program": "dft", "known_error": "On alloys and other crystals with few anions or none in our tests, it missed measured formation enthalpies by 0.05 eV per atom and volumes by 1.5% on average. Its competing phases and elements may have used any of our builds. Put on one zero, their energies agreed within 0.13 meV per atom in nine of ten, but about one magnetic run in fifty ended in another state."}, "notes": ["A learned potential took the relaxation's first steps, and DFT finished it. No distortion of lower symmetry was looked for, except any that an order of spins or orbitals brings, so the crystal may be unstable against one.", "The hull is built from a list of measured and predicted phases of these elements, in the same method. Most of those were relaxed by a learned potential and then loosely by DFT, which in a few left the potential's cell as it was.", "The states at the Fermi level are averaged over about 0.1 eV.", "The formation energy is relative to hcp Mg, α-Ga and diamond Si.", "Our list of phases has no other structure of this formula, so none was compared."], "values": {"formation_energy_eV_per_atom": 0.012, "energy_above_hull_meV_per_atom": 137, "cohesive_energy_eV_per_atom": 3.06, "band_gap_eV": 0.0, "states_at_fermi_level_per_eV_per_atom": 0.26, "unenhanced_sommerfeld_coefficient_mJ_per_K2_per_mol_of_atoms": 0.61, "density_g_per_cm3": 3.78, "volume_Å3_per_atom": 17.88, "magnetic_order": "none", "dimensions_of_bonding": 3, "is_polar": false, "nearest_neighbours_Å": {"Ga–Si": 2.51, "Mg–Si": 2.79}, "neighbours": {"Mg": "5 Si (1 at 2.79, 2 at 2.82 and 2 at 3.02 Å), 5 Ga (2 at 2.96, 2 at 3.06 and 1 at 3.20 Å) and 4 Mg (2 at 3.46 and 2 at 3.50 Å)", "Ga": "4 Si (1 at 2.51, 1 at 2.58 and 2 at 2.63 Å) and 5 Mg (2 at 2.96, 2 at 3.06 and 1 at 3.20 Å)", "Si": "4 Ga (1 at 2.51, 1 at 2.58 and 2 at 2.63 Å) and 5 Mg (1 at 2.79, 2 at 2.82 and 2 at 3.02 Å)"}, "shortest_distances_of_other_pairs_Å": {"Ga–Ga": 3.22, "Si–Si": 3.98}, "lowest_mixture_of_other_formulas": [{"formula": "MgGa2", "space_group": "P6_3/mmc", "share_of_atoms": 0.5, "formation_energy_eV_per_atom": -0.149, "structure_is_from": "the Materials Project"}, {"formula": "Mg2Si", "space_group": "Fm-3m", "share_of_atoms": 0.25, "formation_energy_eV_per_atom": -0.204, "structure_is_from": "the Materials Project"}, {"formula": "Si", "share_of_atoms": 0.25}], "energy_above_that_mixture_meV_per_atom": 137}, "structure": {"cell": {"a": 6.479, "b": 4.026, "c": 8.224}, "sites": [["Mg", "4c", 0.0246, 0.25, 0.1701], ["Ga", "4c", 0.1573, 0.25, 0.5897], ["Si", "4c", 0.2707, 0.25, 0.891]], "relaxed_in": "r²SCAN", "before_relaxation": {"source": "a calculated one from the Alexandria database", "space_group": "Pnma", "cell": {"a": 6.453, "b": 4.181, "c": 8.146}, "sites": [["Mg", "4c", 0.0226, 0.25, 0.1745], ["Ga", "4c", 0.1606, 0.25, 0.5827], ["Si", "4c", 0.2686, 0.25, 0.8909]]}}, "notes_on_the_results": {"notes": ["No moments survive from a start with parallel spins."]}, "run_times": {"relaxation_and_ground_state": ["The learned potential PET-MAD, first guess at the structure, which DFT may not use (12 atoms): 14 s on 4 vCPUs (AMD EPYC).", "r²SCAN single point, 4 runs (12 atoms): from 13 s (144 k-points, light settings) to 36 s (400 k-points) on 4 vCPUs (Intel Xeon), summing to 97 s.", "r²SCAN relaxation, 2 runs (12 atoms): 10 s (200 k-points, 5 steps) and 11 s (400 k-points, 4 steps) on 16 vCPUs (Intel Xeon).", "r²SCAN single point with band energies (12 atoms, 200 k-points, bands at 200 k-points): 9 s on 16 vCPUs (Intel Xeon).", "Together these used 15 vCPU-minutes."]}}